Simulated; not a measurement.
{"formula": "Au3Sn2Bi2", "space_group": "C2/m", "property": "Mössbauer parameters", "of": {"nucleus": "119Sn"}, "method": {"name": "r²SCAN+rVV10", "program": "dft", "known_error": "In our tests its isomer shifts missed 27 measured ones by 0.12 mm/s on average, and its splittings were typically a quarter off, and too large for tin(II)."}, "notes": ["The parameters are for atoms at rest. Velocities are for the γ ray of 23.87 keV. The splitting has the sign of eQVzz, for the excited level's tabulated quadrupole moment Q of −132 mb (Stone, IAEA, INDC(NDS)-0833, 2021).", "The isomer shift is against CaSnO₃ or SnO₂, from the density at the nucleus by a straight line that is fitted to the measured shifts of 27 sites. How well it ranks similar crystals hasn't been tested.", "Spin–orbit coupling is left out, which can move the gradients at and beside Au, Sn and Bi. In our tests it moved some heavy elements' by next to nothing, and Bi's in Bi₂Se₃ by over half."], "structure": {"cell": {"a": 12.854, "b": 4.321, "c": 7.494, "beta": 121.02}, "sites": [["Au", "2a", 0, 0, 0], ["Au", "4i", 0.2603, 0, 0.2588], ["Sn", "4i", 0.3649, 0, 0.0194], ["Bi", "4i", 0.1178, 0, 0.4722]], "relaxed_in": "r²SCAN+rVV10", "starting_structure": "a calculated one from the Alexandria database"}, "values": {"sites": {"Sn": {"isomer_shift_mm_per_s": 2.34, "quadrupole_splitting_mm_per_s": -0.75, "Vzz_1e21_V_per_m2": 9.04, "asymmetry": 0.08, "Vzz_axis": "at 84° to its shortest bond (to Au)"}}}, "ground_state": {"method": "r²SCAN+rVV10", "program": "dft", "energy_above_hull_meV_per_atom": 24, "magnetic_order": "none"}, "notes_on_the_results": {"notes": ["By Löwdin's projections, Sn's valence shell holds 1.70 s and 2.64 p electrons, of which the p orbital along the axis of Vzz holds 0.81 electrons, and the two across it 0.91 each on average. These counts move charge from anions to cations, so they compare only between sites with like neighbours, and to about 0.03 electron. In our tests an imbalance of under 0.2 electron followed the gradient poorly. In a few test crystals an s electron was worth about +3.6 mm/s of shift, and a p electron −0.4.", "The remaining notes are on the crystal's structure and ground state.", "Spin–orbit coupling takes the ground state's density of states at the Fermi level from 0.35 to 0.27 per eV per atom."]}, "run_times": {"this_property": ["r²SCAN+rVV10 single point with electric field gradients, 2 runs (7 atoms): 16 s (1,080 k-points) and 34 s (2,400 k-points) on 16 vCPUs (AMD EPYC).", "r²SCAN+rVV10 single point (7 atoms, 576 k-points): 19 s on 16 vCPUs (AMD EPYC).", "Together these used 18 vCPU-minutes."]}}